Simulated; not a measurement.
{"formula": "Sr3CaBr8", "space_group": "R-3m", "property": "Bader charges", "method": {"name": "r²SCAN+rVV10, with Bader's analysis of the density", "program": "our DFT code", "known_error": "In our tests on over 100 crystals, our DFT code's and VASP's mean charges of an element differed by 0.01 e in the median, and by about 0.3 e at most, in perchlorates, where our DFT code's match a calculation with all the electrons."}, "notes": ["A Bader charge is not an oxidation state: in a salt it's usually smaller, and in an alloy it also counts how the atoms share the space.", "Our own script averages the atoms' charges, and gives any maximum of the density on a bond between two like atoms of a non-metal or metalloid to those atoms.", "The remaining notes are on the crystal's structure and ground state.", "The gap of a halide in r²SCAN+rVV10 is typically 25 to 35% too narrow, by our tests."], "values": {"mean_charges_e": {"Sr": 1.59, "Ca": 1.58, "Br": -0.79}, "mean_basin_volumes_Å3": {"Sr": 19.6, "Ca": 14.1, "Br": 42.4}}, "structure": {"cell": {"a": 9.032, "c": 17.873}, "sites": [["Sr", "9d", 0.5, 0, 0.5], ["Ca", "3b", 0, 0, 0.5], ["Br", "6c", 0, 0, 0.2519], ["Br", "18h", 0.16, 0.84, 0.585]], "relaxed_in": "r²SCAN+rVV10", "starting_structure": "a calculated one from the Alexandria database"}, "ground_state": {"method": "r²SCAN+rVV10", "program": "our DFT code", "energy_above_hull_meV_per_atom": 47, "magnetic_order": "none"}, "run_times": {"this_property": ["Our DFT code, r²SCAN+rVV10 single point with Bader charges (12 atoms, 80 k-points): 26 s on 4 vCPUs (Intel Xeon)."]}}